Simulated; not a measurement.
{"formula": "CsTc2F11", "space_group": "Ibam", "property": "orbital make-up of the electronic states", "method": {"name": "r²SCAN, with Löwdin's projections of the states", "program": "our DFT code", "known_error": "In our tests on 61 crystals, our DFT code and VASP agreed within 0.05 eV on a centre and 1 point on a share nine times in ten, but another choice of orbitals often changes a share by 10 to 60% of itself, and typically moves a centre by 0.1 eV, or by 0.3 for an early metal's d and 0.7 for a metal's p."}, "notes": ["Our DFT code projects the states on free atoms' orbitals, made orthogonal by Löwdin's method, and our own script averages over energy, so counts and shares are approximate.", "A shell's centre is the mean energy of the middle 80% of its filled states, over all its element's atoms, and its marks are the means around their 10% and 90% points. Its count includes its share of the bonds, so a formally empty shell has one too.", "What a shell has below the lowest energy that is counted, as in the 2s bands of N, O and F, is left out, so its count can be short.", "Energies are from the valence-band top, and states are counted down to −12 eV, or −17 for Cs 5p. A shell may have gaps between its marks, so its centre is a mean and needn't be a level. Weight in a distant band can pull a mark far out, and the centre too.", "The shares of the highest filled and the lowest empty state are means over any states that are degenerate with them. Those within 0.3 eV can differ, since a flatter band nearby can outweigh that state.", "The rest of the states lies in shells that aren't named, such as most elements' outer s, or in no orbital, as between the atoms. Most metals' empty p shells aren't projected on, so their neighbours' counts and shares take in part of that weight.", "The empty d shell of Cs isn't projected on, so the other atoms' shares take in part of that weight.", "These states are calculated without spin–orbit coupling, which would split Cs 5p.", "The remaining notes are on the crystal's structure and ground state.", "r²SCAN can choose the wrong magnetic order, or give one to a crystal that really has none."], "caution": "The crystal's structure or ground state is in some doubt; see the notes after the results.", "structure": {"cell": {"a": 9.274, "b": 10.35, "c": 10.736}, "sites": [["Cs", "4a", 0, 0, 0.25], ["Tc", "8j", 0.094, 0.3254, 0], ["F", "4d", 0.5, 0, 0], ["F", "8j", 0.3274, 0.6587, 0], ["F", "16k", -0.0335, 0.2744, 0.1225], ["F", "16k", 0.2203, 0.3842, 0.121]], "relaxed_in": "r²SCAN", "starting_structure": "a calculated one from the Alexandria database"}, "values": {"filled_shells": {"Cs 5p": {"electrons_per_atom": 6.0, "centre_eV": -5.79, "lower_mark_eV": -6.4, "upper_mark_eV": -4.8}, "Tc 4d": {"electrons_per_atom": 4.2, "centre_eV": -4.51, "lower_mark_eV": -7.0, "upper_mark_eV": 0.0}, "F 2p": {"electrons_per_atom": 5.5, "centre_eV": -4.0, "lower_mark_eV": -6.2, "upper_mark_eV": -2.7}}, "shares_within_0.3_eV_of_the_valence_band_top_percent": {"Tc 4d": 58, "F 2p": 40, "the rest": 2}, "shares_within_0.3_eV_of_the_conduction_band_bottom_percent": {"Tc 4d": 62, "F 2p": 37, "the rest": 2}, "shares_of_the_highest_filled_state_percent": {"Tc 4d": 58, "F 2p": 41, "the rest": 2}, "shares_of_the_lowest_empty_state_percent": {"Tc 4d": 62, "F 2p": 36, "the rest": 2}}, "ground_state": {"method": "r²SCAN", "program": "our DFT code", "energy_above_hull_meV_per_atom": 0, "magnetic_order": "antiferromagnetic"}, "notes_on_the_results": {"notes": ["Cs 5p nowhere holds most of the states, so it has no band of its own.", "The remaining notes are on the crystal's structure and ground state.", "The crystal's relaxation moved far from the starting structure.", "Without a U, the gap in r²SCAN of a compound with moments on an open d shell can be several times too narrow."]}, "run_times": {"this_property": ["Our DFT code, r²SCAN single point with density of states (28 atoms, 5×5×5 k-mesh, 8×8×8 k-mesh for the density of states, spin-polarised): 6.3 min on 16 vCPUs (Intel Xeon)."]}}